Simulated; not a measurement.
{"formula": "Rb2TlUTe4", "space_group": "P2/m", "property": "altermagnetism and spin splitting", "method": {"name": "r²SCAN+rVV10", "program": "dft", "known_error": "Its classing of a given order agreed with a second analysis for all 137 antiferromagnets in our tests, so it is as sure as the calculated order and structure."}, "notes": ["These values belong to the calculated collinear order, which may well not be the real one, and another order would have others.", "The values leave out spin–orbit coupling.", "The remaining notes are on the crystal's structure and ground state.", "A partly filled 5f shell has several states in r²SCAN, and a calculation can end in one that is up to 0.1 eV per atom above the lowest, with another gap and another ranking of the magnetic orders. In our tests, r²SCAN's volumes for metals with moments on uranium ran from 4% too small to 7% too large.", "The moments on uranium are the spins alone, without the orbital moment, which opposes the spin and is usually as large or larger. The real moments on uranium, and their order, may be quite different, and in many such metals they vanish.", "DFT can miss strong correlation in the 5f bands of uranium, so the real states at the Fermi level may be quite different.", "r²SCAN+rVV10 can give a metal moments that are too large, or that the real one lacks, and can choose the wrong order."], "caution": "The crystal's structure or ground state is in some doubt; see the notes after the results.", "structure": {"cell": {"a": 8.177, "b": 4.58, "c": 8.696, "beta": 107.17}, "sites": [["Rb", "1a", 0, 0, 0], ["Rb", "1e", 0.5, 0.5, 0], ["Tl", "1f", 0, 0.5, 0.5], ["U", "1g", 0.5, 0, 0.5], ["Te", "2m", 0.2613, 0, 0.7019], ["Te", "2n", 0.285, 0.5, 0.2992]], "relaxed_in": "r²SCAN+rVV10", "starting_structure": "a calculated one from the Alexandria database"}, "values": {"is_altermagnet": false, "largest_spin_moment_within_a_sphere_μB": 2.02}, "ground_state": {"method": "r²SCAN+rVV10", "program": "dft", "energy_above_hull_meV_per_atom": 42, "magnetic_order": "antiferromagnetic", "kind_of_order_is_decided_in_this_method": false}, "notes_on_the_results": {"notes": ["In the calculated order, spins are parallel out to 8.18 Å, and opposed in all of the U–U pairs at 8.70 Å and in none at 9.16 Å. The real crystal's pattern can be another.", "It isn't an altermagnet, since a translation takes one spin's atoms to the other's, which makes the two spins' bands the same at every k-point. None of the orders that were searched is one.", "The remaining notes are on the crystal's structure and ground state.", "The magnetic order is undecided, since the lowest states are too close to rank with confidence."]}}